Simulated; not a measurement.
{"formula": "Hf2ZnSb", "space_group": "P2_1/m", "property": "electric field gradients and quadrupole couplings", "method": {"name": "r²SCAN", "program": "dft", "known_error": "In our tests on 74 crystals, 83 quadrupole couplings of various elements lay typically 10% from the measured ones, and within 25% four times in five, though small ones can be far off."}, "notes": ["The gradients are for atoms at rest. Vzz is the tensor's principal value of largest size. A coupling is the size of eQVzz/h, for the isotope's tabulated quadrupole moment Q (Stone, IAEA, INDC(NDS)-0833, 2021). A site's number counts its element's sites in the structure's order.", "Spin–orbit coupling is left out, which can move the gradients at and beside Hf and Sb. In our tests it moved some heavy elements' by next to nothing, and Bi's in Bi₂Se₃ by over half."], "caution": "Some of these results are doubtful; see the notes after them.", "values": {"sites": {"Hf1": {"Vzz_1e21_V_per_m2": -1.59, "asymmetry": 0.58, "isotope": "177Hf", "quadrupole_coupling_size_MHz": 130, "highest_NQR_line_MHz": 26.8}, "Hf2": {"Vzz_1e21_V_per_m2": 4.84, "asymmetry": 0.42, "isotope": "177Hf", "quadrupole_coupling_size_MHz": 394, "highest_NQR_line_MHz": 82.9}, "Zn": {"Vzz_1e21_V_per_m2": -4.08, "asymmetry": 0.16, "isotope": "67Zn", "quadrupole_coupling_size_MHz": 12.0, "highest_NQR_line_MHz": 3.59}, "Sb": {"Vzz_1e21_V_per_m2": -4.73, "asymmetry": 0.85, "Vzz_axis": "along c", "isotope": "121Sb", "quadrupole_coupling_size_MHz": 62.2, "highest_NQR_line_MHz": 16.9}}}, "structure": {"cell": {"a": 5.612, "b": 3.924, "c": 7.767, "beta": 110.77}, "sites": [["Hf", "2e", 0.1862, 0.25, 0.4326], ["Hf", "2e", 0.2123, 0.25, 0.918], ["Zn", "2e", 0.678, 0.25, 0.2928], ["Sb", "2e", 0.6632, 0.25, 0.7864]], "relaxed_in": "r²SCAN", "starting_structure": "a calculated one from the Alexandria database"}, "ground_state": {"method": "r²SCAN", "program": "dft", "energy_above_hull_meV_per_atom": 79, "magnetic_order": "none"}, "notes_on_the_results": {"notes": ["By Löwdin's projections, Sb's p orbital along the axis of Vzz holds 1.29 electrons, and the two across it 1.29 each on average. These counts move charge from anions to cations, so they compare only between sites with like neighbours, and to about 0.03 electron. In our tests an imbalance of under 0.2 electron followed the gradient poorly.", "At Hf1, Hf2 and Zn, a coarser mesh of k-points may change the gradient by up to a quarter, or by 0.04 × 10²¹ V/m² where it is small.", "Where the asymmetry is near 1, Vzz's sign and axis say little."]}, "run_times": {"this_property": ["r²SCAN single point with electric field gradients, 2 runs (8 atoms): 26 s (2,464 k-points) and 34 s (1,120 k-points) on 16 vCPUs.", "r²SCAN single point (8 atoms, 560 k-points): 10 s on 16 vCPUs (AMD EPYC).", "Together these used 19 vCPU-minutes."]}}